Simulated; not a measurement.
{"formula": "Pd2MnSb", "space_group": "Fm-3m", "property": "shifts of the vibrations at Γ with pressure", "method": {"name": "harmonic modes at Γ, from force constants by displacements in r²SCAN, in cells with 2% less and more volume, with the shape and atoms relaxed, in the same magnetic order", "program": "The DFT code, with our own scripts for the modes and their slopes", "known_error": "In our only test on a metal, Sb, the slope was nearly twice the measured one, while in 14 insulators without moments, half of 62 measured slopes, all under 10 cm⁻¹ per GPa, were met within 0.4."}, "notes": ["A Grüneisen parameter is −d ln ν/d ln V, and a slope is that times the frequency over the bulk modulus, both at zero pressure and 0 K.", "In our tests, two codes' Grüneisen parameters differed by up to 0.15 for lines above 170 cm⁻¹, and mostly by up to 0.4 for those from 90 to 150, and none under 90 was compared. For a line near 90 cm⁻¹ that pressure softens fast, they were −5.9 and −4.4.", "In our tests on 20 non-magnetic metals in r²SCAN, 1.5 times the k-points along each axis changed the highest line's Grüneisen parameter by 3% or less in 18, and by 10 and 14% in the other two.", "The k-points can move a metal's low modes far: in our tests a denser mesh raised one by half in one metal, and made a large imaginary one real in another.", "The values leave out spin–orbit coupling.", "The remaining notes are on the crystal's structure and ground state.", "r²SCAN can give a metal moments that are too large, or that the real one lacks, and can choose the wrong order."], "caution": "Some of these results are doubtful; see the notes after them.", "values": {"highest_mode_slope_cm-1_per_GPa": 3.1, "highest_mode_gruneisen_parameter": 2.5, "least_gruneisen_parameter_of_modes_from_50_cm-1": 2.5, "modes": [{"frequency_cm-1": 89, "symmetry": "T2g", "allowed_in": "Raman", "gruneisen_parameter": 4.4, "slope_cm-1_per_GPa": 2.9, "kinetic_energy_and_motion": "Pd 100%"}, {"frequency_cm-1": 134, "symmetry": "T1u", "allowed_in": "infrared", "gruneisen_parameter": 3.3, "slope_cm-1_per_GPa": 3.3, "kinetic_energy_and_motion": "Sb 60%, Pd 39%; stretches Pd–Sb"}, {"frequency_cm-1": 159, "symmetry": "T1u", "allowed_in": "infrared", "gruneisen_parameter": 2.5, "slope_cm-1_per_GPa": 3.1, "kinetic_energy_and_motion": "Mn 85%"}], "bulk_modulus_GPa": 132}, "structure": {"cell": {"a": 6.439}, "sites": [["Pd", "8c", 0.25, 0.25, 0.25], ["Mn", "4a", 0, 0, 0], ["Sb", "4b", 0.5, 0.5, 0.5]], "relaxed_in": "r²SCAN", "starting_structure": "a measured one from the Crystallography Open Database"}, "ground_state": {"method": "r²SCAN", "program": "dft", "energy_above_hull_meV_per_atom": 40, "magnetic_order": "ferromagnetic"}, "notes_on_the_results": {"notes": ["If it's really a metal, free electrons largely hide the infrared lines.", "Its harmonic spectrum, by frozen waves, has a mode of 14i cm⁻¹ at X, so the crystal may distort at 0 K, and all of this is for the undistorted structure. r²SCAN can invent an imaginary mode in a magnetic metal: in our test it gave a stable ferromagnet (hcp Co) a large one, in two programs."]}, "run_times": {"this_property": ["r²SCAN relaxation in a fixed cell, 3 runs (4 atoms, 15×15×15 k-mesh, spin-polarised, 1 step): 6 to 7 s each on 16 vCPUs (AMD EPYC), summing to 20 s.", "r²SCAN finite-difference Γ-point phonons with their ground state, 3 runs (4 atoms, 15×15×15 k-mesh, spin-polarised): 48 to 88 s each on 16 vCPUs, summing to 3.1 min.", "Together these used 55 vCPU-minutes."]}}